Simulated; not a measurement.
{"formula": "K2Na2F5", "space_group": "C2/m", "property": "refractive index and optical absorption", "method": {"name": "r²SCAN by independent particles, moved to HSE06's gap, without excitons, local fields, phonons or spin–orbit coupling", "program": "dft", "known_error": "We have no test on magnets, and in our tests on 54 other crystals with direct gaps over 1.2 eV, it missed the refractive index measured below the gap by 3% on average."}, "notes": ["The onsets share the error of HSE06's gap. We have no test on such magnets, and in our tests on 44 magnetic insulators of 3d metals HSE06 missed the measured gap by 0.7 eV on average.", "Coordinates of k are in the reciprocal axes of the conventional cell.", "The remaining notes are on the crystal's structure and ground state.", "Where the moments lie on non-metals, the gap in r²SCAN can be far narrower than a hybrid functional's.", "r²SCAN can choose the wrong magnetic order, or give one to a crystal that really has none."], "caution": "Some of these results are doubtful; see the notes after them.", "values": {"refractive_index_at_long_wavelengths": 1.59, "electronic_permittivity": 2.52, "refractive_index_at_589_nm": 1.79, "refractive_index_at_589_nm_by_polarisation": {"at 57° from c": 1.37, "along b": 1.38, "at 29° from a": 2.41}, "birefringence_at_long_wavelengths": 0.609, "birefringence_at_589_nm": 1.034, "abbe_number": null, "onset_of_direct_absorption_at_1_per_μm_eV": 2.64, "onset_above_band_gap_eV": 0.01, "onset_of_direct_absorption_at_10_per_μm_eV": 2.67, "direct_absorption_at_589_nm_per_μm": 0, "efficiency_of_an_ideal_solar_cell_0.5_μm_thick_by_direct_absorption_percent": 9.6}, "structure": {"cell": {"a": 11.268, "b": 4.866, "c": 5.786, "beta": 117.72}, "sites": [["K", "4i", 0.3862, 0, 0.1055], ["Na", "4i", 0.1361, 0, 0.4269], ["F", "2a", 0, 0, 0], ["F", "4i", 0.1189, 0, 0.7909], ["F", "4i", 0.3574, 0, 0.5877]], "relaxed_in": "r²SCAN", "starting_structure": "a calculated one from the Alexandria database"}, "ground_state": {"method": "r²SCAN", "program": "dft", "energy_above_hull_meV_per_atom": 62, "magnetic_order": "ferromagnetic", "kind_of_order_is_decided_in_this_method": false}, "notes_on_the_results": {"notes": ["Every transition is moved up by 1.42 eV, which makes the least direct gap 2.64 eV, as in HSE06. That is also its band gap, to within 0.02 eV.", "The transition across r²SCAN's least direct gap, at a point near k = (0.5, 0, −0.29), is weak: its Kane energy 2|p|²/m is 0.01 eV, as a mean over polarisations. No transition at that point up to 3.0 eV higher has a mean Kane energy of 1 eV. But absorption is strong just above that gap, so the transition across the least direct gap doesn't describe the edge.", "The polarisations' onsets lie close together: their spread, from where one reaches 1 per μm to where all do, is 0.03 eV.", "Up to 10 eV, the mean ε₂, smoothed by 0.1 eV, has peaks of 4.1 at 3.0 eV and 5.0 at 3.4 eV.", "The mean index rises by 0.4250 from 656 to 486 nm, for an Abbe number of 1.9, which doesn't count, since the crystal absorbs at or near those wavelengths.", "Sunlight (AM1.5G) offers 4.7 mA/cm² above the band gap of 2.63 eV, of which a film 500 nm thick on a mirror, with no reflection at its front, absorbs 4.5. With only the radiative loss of a perfect absorber with that gap, a film's efficiency would be 9.6%. That is as uncertain as the absorption near the edge.", "The shift exceeds the gap that it corrects, so the strength of the absorption near the edge is uncertain. Where that absorption is strong, the index is uncertain too, even at long wavelengths. In a magnet one shift for all transitions is crude, and those within an ion's own shell, which colour many such crystals, are missing.", "The remaining notes are on the crystal's structure and ground state.", "The magnetic order is undecided, since the lowest states are too close to rank with confidence."]}, "run_times": {"this_property": ["HSE06 single point with band energies (9 atoms, 60 k-points, bands at 7 k-points, spin-polarised): 28 s on 16 vCPUs (Intel Xeon).", "r²SCAN single point with independent-particle optics (9 atoms, 336 k-points, 66 bands, k·p interpolation between the k-points, spin-polarised): 22 s on 16 vCPUs (Intel Xeon).", "r²SCAN single point with independent-particle optics (9 atoms, 336 k-points, 1 k-point for the optics, 13 empty bands, spin-polarised): 21 s on 16 vCPUs (Intel Xeon).", "Together these used 19 vCPU-minutes."]}}